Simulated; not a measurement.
{"formula": "GaCrRuO6", "space_group": "P4_2nm", "property": "magnetocrystalline anisotropy and orbital moments", "method": {"name": "r²SCAN with spin–orbit coupling, in the projected form, by second variation, without the spins' canting", "program": "dft", "known_error": "Our tests hardly cover such a crystal, and so don't give its error. r²SCAN has no unique form for spins that can tilt. On 60 random magnets with small cells, in the DFT code but with older PAW data and coarser k-meshes, the spin–orbit part in its multicollinear form, which we trust less, differed from the projected form's by a median of 21%, and had the other sign for 6."}, "notes": ["In the calculated order, spins are parallel out to 2.98 Å, and opposed in half of the Cr–Ru pairs at 3.51 Å and in all of the Cr–Cr pairs at 4.50 Å. The real crystal's pattern can be another.", "With 4d and 5d ions we have set three insulators against measurements, whose sizes are uncertain by a factor of two or three. For SrRu₂O₆ and NaOsO₃ r²SCAN gave the measured easy axis, but a smaller size, by up to about five times, or fifteen with canting left out. For (NH₄)₂ReF₆, with rubidium standing in for its ammonium, it gave about twice the size that a powder's susceptibility suggests, and the other sign.", "The anisotropy is for 0 K, and includes the dipolar energy. We haven't tested the orbital moments against measurements.", "An element's sites are numbered as they come in the structure.", "The remaining notes are on the crystal's structure and ground state.", "r²SCAN+U can choose the wrong magnetic order, or give one to a crystal that really has none."], "caution": "Some of these results are doubtful; see the notes after them.", "structure": {"cell": {"a": 4.501, "c": 8.895}, "sites": [["Ga", "2a", 0, 0, 0], ["Cr", "2a", 0, 0, 0.3296], ["Ru", "2a", 0, 0, 0.6643], ["O", "4c", 0.1936, 0.1936, 0.4983], ["O", "4c", 0.2014, 0.2014, 0.8298], ["O", "4c", 0.1962, 0.1962, 0.1686]], "relaxed_in": "r²SCAN+U (U = 1 eV on Cr)", "starting_structure": "a calculated one from the Alexandria database"}, "values": {"anisotropy_constant_MJ_per_m3": -1.33, "anisotropy_energy_meV_per_magnetic_atom": -0.37, "easy_plane_at_right_angles_to": "c", "direction_is_clear_of_the_known_error": null, "orbital_moments_μB": {"spins along c": {"Cr": -0.033, "Ru": -0.004, "O1": 0.001, "O2": 0.001, "O3": 0.007}, "spins along a": {"Cr": -0.026, "Ru": -0.013, "O1": 0.005, "O2": 0.002, "O3": 0.0}}}, "ground_state": {"method": "r²SCAN+U", "program": "dft", "energy_above_hull_meV_per_atom": 26, "magnetic_order": "antiferromagnetic"}, "notes_on_the_results": {"notes": ["These values may be far off, even in sign, since it is an insulator whose Cr has 2 of one spin's d orbitals, and none of the other's, over 80% full.", "Spin–orbit coupling is added to the collinear state by second variation. In r²SCAN the spin moments within atomic spheres are Cr ±1.74, Ru ±1.42, O1 ±0.12, O3 ±0.10 μB. This calculation leaves out the U, so its moments and gap differ from the ground state's. The magnetic atoms are taken to be those of Cr and Ru. Without spin–orbit coupling, and on a rough k-mesh, the gap is about 0.5 eV.", "The spins come out lying in the plane at right angles to c. Along c they cost 0.373 meV per magnetic atom more, so K = −1.33 MJ/m³.", "In meV per magnetic atom, the energy along a less that along c is made of −0.392 from spin–orbit coupling in second variation and +0.018 from the dipolar fields between the atoms (without a sample's shape). Half the change in each element's spin–orbit energy is Ga +0.000, Cr +0.049, Ru −0.433, O −0.013. That splits what two elements cause together equally between them, and would add up to the first part if second order were exact.", "Orbital moments are means over a site's atoms, projected on orthogonalised (Löwdin) atomic orbitals, in second variation, and positive where parallel to the atom's spin.", "The dipolar part is summed over the spin density of the run without spin–orbit coupling. It leaves out each atom's field on itself, taking an atom to be all the points that lie nearest to it. With touching spheres as the atoms, it would be +0.017 meV per magnetic atom, in place of +0.018.", "In its projected form, r²SCAN sees the spin density only along the direction that is being tested, so a tilt of the spins away from that direction has no exchange field. Symmetry lets the spins cant when they lie along some of these directions. The projected form leaves out the energy of that canting, which can exceed the whole anisotropy, and reverse its sign. Second variation in the multicollinear form, which includes canting but can also give an ion a false anisotropy, above all one of spin ½, would make the whole energy along a less that along c −0.83 meV per magnetic atom, in place of −0.37.", "The finest k-mesh has 600 points, with a smearing of 0.05 eV. The directions are compared by their free energies at that smearing. The PAW data and the cutoff, of 594 eV, are the defaults of the DFT code.", "The remaining notes are on the crystal's structure and ground state.", "The crystal has moments on Ru, which has no U, and in our tests on such compounds the gap in r²SCAN+U was typically a third of HSE06's.", "The ground state leaves out spin–orbit coupling, which is strong on Ru, and can change or remove the moments, and with them the order and any gap."]}, "run_times": {"this_property": ["r²SCAN single point (36 atoms, 75 k-points, spin-polarised): 34 s on 8 vCPUs (Intel Xeon).", "NumPy and SciPy, dipolar sum over the spin density: 20 s on 8 vCPUs (Intel Xeon).", "r²SCAN single point with force-theorem magnetic anisotropy, continued from the converged state, 2 runs (36 atoms, 75 k-points, 600-point k-mesh for the non-self-consistent bands, spin-polarised): 6.5 to 7.9 min each on 8 vCPUs (Intel Xeon).", "Together these used 2.0 vCPU-hours."]}}